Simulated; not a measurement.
{"formula": "Rb2NaGaAs2", "space_group": "Ibam", "property": "Bader charges", "method": {"name": "r²SCAN+rVV10, with Bader's analysis of the density", "program": "our DFT code", "known_error": "In our tests on over 100 crystals, our DFT code's and VASP's mean charges of an element differed by 0.01 e in the median, and by about 0.3 e at most, in perchlorates, where our DFT code's match a calculation with all the electrons."}, "notes": ["A Bader charge is not an oxidation state: in a salt it's usually smaller, and in an alloy it also counts how the atoms share the space.", "Our own script averages the atoms' charges, and gives any maximum of the density on a bond between two like atoms of a non-metal or metalloid to those atoms.", "The remaining notes are on the crystal's structure and ground state.", "The gap in r²SCAN+rVV10 is typically 20 to 30% too narrow, by our tests."], "values": {"mean_charges_e": {"Rb": 0.72, "Na": 0.79, "Ga": 0.61, "As": -1.42}, "mean_basin_volumes_Å3": {"Rb": 30.7, "Na": 9.9, "Ga": 16.8, "As": 41.9}}, "structure": {"cell": {"a": 6.783, "b": 15.33, "c": 6.604}, "sites": [["Rb", "8j", 0.2352, 0.1726, 0], ["Na", "4a", 0, 0, 0.25], ["Ga", "4b", 0.5, 0, 0.25], ["As", "8j", 0.2021, 0.4101, 0]], "relaxed_in": "r²SCAN+rVV10", "starting_structure": "a calculated one, made by putting other elements into a structure from the Materials Project or the Crystallography Open Database and relaxing it with the learned potential PET-OMat"}, "ground_state": {"method": "r²SCAN+rVV10", "program": "our DFT code", "energy_above_hull_meV_per_atom": 0, "magnetic_order": "none"}, "run_times": {"this_property": ["Our DFT code, r²SCAN+rVV10 single point with Bader charges (12 atoms, 120 k-points): 50 s on 4 vCPUs (Intel Xeon)."]}}